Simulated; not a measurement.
{"formula": "SrSnF6", "space_group": "R-3", "property": "spin–orbit splittings at the band edges", "method": {"name": "r²SCAN with spin–orbit coupling", "program": "dft", "known_error": "In our tests on 11 semiconductors with no atom heavier than tellurium, r²SCAN's split-off energies were typically 5% under the measured ones (in Carrier and Wei, arXiv:cond-mat/0403409), while its gaps are usually too narrow, and its spin splittings have had only one test against measurement (Sakano et al., arXiv:1205.3005)."}, "notes": ["The bands, and so the gap, were made self-consistent with spin–orbit coupling, with no atom moved.", "The crystal has an inversion, which with time reversal keeps every level twofold, so no band's spins are split.", "Coordinates of k are in the reciprocal axes of the conventional cell.", "The remaining notes are on the crystal's structure and ground state.", "The gap of a halide in r²SCAN is typically 25 to 35% too narrow, by our tests."], "caution": "The crystal's structure or ground state is in some doubt; see the notes after the results.", "structure": {"cell": {"a": 7.15, "c": 7.142}, "sites": [["Sr", "3a", 0, 0, 0], ["Sn", "3b", 0, 0, 0.5], ["F", "18f", 0.0665, 0.2397, 0.674]], "relaxed_in": "r²SCAN", "starting_structure": "a calculated one from the Open Quantum Materials Database"}, "values": {"r²SCAN_gap_without_the_coupling_eV": 6.17, "r²SCAN_gap_with_the_coupling_eV": 6.17, "valence_top_at": "near k = (0.26, 0.15, 0.4)", "conduction_bottom_at": "Γ", "valence_spin_splitting_meV": 0, "valence_spin_splitting_coefficient_α_eV_Å": 0, "conduction_spin_splitting_meV": 0, "conduction_spin_splitting_coefficient_α_eV_Å": 0}, "ground_state": {"method": "r²SCAN", "program": "dft", "energy_above_hull_meV_per_atom": 14, "magnetic_order": "none"}, "notes_on_the_results": {"notes": ["Without the coupling, neither edge is a threefold level that lies clear of the other bands, so no split-off energy is given.", "The remaining notes are on the crystal's structure and ground state.", "The crystal lies 14 meV per atom above another structure of this formula, one from our own calculations in space group P4_2/m."]}, "run_times": {"this_property": ["r²SCAN+SOC single point with band energies (8 atoms, 100 k-points, with a search for the band edges over many further k-points): 13 s on 16 vCPUs (Intel Xeon)."]}}